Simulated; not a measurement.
{"formula": "TaRuSb", "space_group": "F-43m", "property": "electronic permittivity and Born charges", "method": {"name": "HSE06 perturbation theory, with the ions held, on the structure from r²SCAN", "program": "dft", "known_error": "In our tests of HSE06 on 19 crystals without moments, the electronic permittivity was typically 2% from the measured one, and at worst 35% too low."}, "notes": ["The indices and the reflectance, at normal incidence, hold well below the gap and above the vibrations, and the polarisability is by Clausius and Mossotti's relation.", "The structure's stability wasn't tested in HSE06.", "The values leave out spin–orbit coupling."], "caution": "Some of these results are doubtful; see the notes after them.", "structure": {"cell": {"a": 6.154}, "sites": [["Ta", "4a", 0, 0, 0], ["Ru", "4c", 0.25, 0.25, 0.25], ["Sb", "4b", 0.5, 0.5, 0.5]], "relaxed_in": "r²SCAN", "starting_structure": "a calculated one from the Materials Project"}, "values": {"electronic_permittivity": 16.2, "refractive_index": 4.03, "principal_refractive_indices": [4.028, 4.028, 4.028], "birefringence": 0.0, "reflectance_below_the_gap": 0.363, "electronic_polarisability_Å3_per_formula_unit": 11.6, "electronic_permittivity_tensor": [[16.2, 0, 0], [0, 16.2, 0], [0, 0, 16.2]], "born_charges_e": [{"site": "Ta", "mean": 4.79}, {"site": "Ru", "mean": -7.24}, {"site": "Sb", "mean": 2.45}]}, "ground_state": {"method": "r²SCAN", "program": "dft", "energy_above_hull_meV_per_atom": 0, "magnetic_order": "none"}, "notes_on_the_results": {"notes": ["Where the gap without exact exchange is narrow or closed, as it is here, HSE06's electronic permittivity can be far off.", "The remaining notes are on the crystal's structure and ground state.", "Without spin–orbit coupling, a narrow gap in r²SCAN of a compound of Sb, Te, Hg or Tl can be too wide as well as too narrow."]}, "run_times": {"this_property": ["HSE06 single point (3 atoms, 4×4×4 k-mesh): 7 s on 16 vCPUs (AMD EPYC).", "HSE06 DFPT permittivity and Born charges with their ground state (3 atoms, 4×4×4 k-mesh, 6×6×6 k-mesh for the field's response in a reduced basis, 3×3×3 k-mesh for the exact exchange in that response): 2.8 min on 16 vCPUs (Intel Xeon).", "Together these used 47 vCPU-minutes."]}}